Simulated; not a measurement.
{"formula": "C40H32N2O2", "space_group": "C2", "property": "spin–orbit splittings at the band edges", "method": {"name": "r²SCAN with spin–orbit coupling", "program": "dft", "known_error": "In our tests on 11 semiconductors with no atom heavier than tellurium, r²SCAN's split-off energies were typically 5% under the measured ones (in Carrier and Wei, arXiv:cond-mat/0403409), while its gaps are usually too narrow, and its spin splittings have had only one test against measurement (Sakano et al., arXiv:1205.3005)."}, "notes": ["The bands, and so the gap, were made self-consistent with spin–orbit coupling, with no atom moved.", "Coordinates of k are in the reciprocal axes of the conventional cell.", "The remaining notes are on the crystal's structure and ground state.", "In a crystal of molecules, the gap in r²SCAN+rVV10 was typically 35 to 45% narrower than by G₀W₀ in our tests."], "values": {"r²SCAN_gap_without_the_coupling_eV": 2.15, "r²SCAN_gap_with_the_coupling_eV": 2.14, "valence_top_at": "zone-boundary point k = (1, 0, −0.5)", "conduction_bottom_at": "Γ", "valence_spin_splitting_meV": 0, "valence_spin_splitting_coefficient_α_eV_Å": "under 0.05", "conduction_spin_splitting_meV": 0, "conduction_spin_splitting_coefficient_α_eV_Å": "under 0.05"}, "structure": {"cell": {"a": 14.45, "b": 10.435, "c": 9.559, "beta": 99.45}, "sites": [["C", "4c", 0.0099, 0, 0.2465], ["C", "4c", 0.0174, 0.4741, 0.3372], ["C", "4c", 0.0181, 0.8678, 0.2802], ["C", "4c", 0.0309, 0.384, 0.4453], ["C", "4c", 0.0559, 0.0401, 0.8643], ["C", "4c", 0.0763, 0.4757, 0.2322], ["C", "4c", 0.0888, 0.8229, 0.4017], ["C", "4c", 0.1006, 0.8182, 0.9065], ["C", "4c", 0.1044, 0.2931, 0.4498], ["C", "4c", 0.1145, 0.9492, 0.945], ["C", "4c", 0.1214, 0.1992, 0.5579], ["C", "4c", 0.1472, 0.3879, 0.2352], ["C", "4c", 0.1565, 0.724, 0.9856], ["C", "4c", 0.1636, 0.2941, 0.3434], ["C", "4c", 0.1839, 0.9819, 0.0612], ["C", "4c", 0.1912, 0.1097, 0.5596], ["C", "4c", 0.2242, 0.759, 0.0974], ["C", "4c", 0.2357, 0.2016, 0.3498], ["C", "4c", 0.2385, 0.8888, 0.1356], ["C", "4c", 0.2491, 0.1101, 0.4546], ["H", "4c", 0.0562, 0.0671, 0.31], ["H", "4c", 0.0433, 0.6364, 0.7254], ["H", "4c", 0.0635, 0.141, 0.892], ["H", "4c", 0.0638, 0.5478, 0.1496], ["H", "4c", 0.0729, 0.7269, 0.4355], ["H", "4c", 0.0774, 0.1989, 0.6392], ["H", "4c", 0.0931, 0.8887, 0.4912], ["H", "4c", 0.1586, 0.8211, 0.3712], ["H", "4c", 0.145, 0.6243, 0.9554], ["H", "4c", 0.1916, 0.3893, 0.1537], ["H", "4c", 0.1923, 0.0818, 0.0917], ["H", "4c", 0.2024, 0.0378, 0.6427], ["H", "4c", 0.1946, 0.541, 0.5417], ["H", "4c", 0.2081, 0.4149, 0.7752], ["H", "4c", 0.2184, 0.7048, 0.7294], ["H", "4c", 0.2337, 0.1859, 0.8416], ["O", "4c", 0.0537, 0.558, 0.6675], ["N", "4c", 0.0354, 0.7809, 0.7945]], "relaxed_in": "r²SCAN+rVV10", "starting_structure": "a measured one from the Crystallography Open Database"}, "ground_state": {"method": "r²SCAN+rVV10", "program": "dft", "energy_above_hull_meV_per_atom": 154, "magnetic_order": "none"}, "notes_on_the_results": {"notes": ["Without the coupling, neither edge is a threefold level that lies clear of the other bands, so no split-off energy is given.", "Spins at the valence edge: the band's two branches lie within 1 meV of each other. Near the zone-boundary point k = (1, 0, −0.5) they have no splitting that is linear in k, or one with a coefficient under 0.05 eV Å.", "Spins at the conduction edge: the band's two branches lie within 1 meV of each other. Near Γ they have no splitting that is linear in k, or one with a coefficient under 0.05 eV Å.", "The remaining notes are on the crystal's structure and ground state.", "Its volume ends 5% smaller than in the measured structure from which it began. The calculation leaves out thermal and zero-point expansion."]}, "run_times": {"this_property": ["r²SCAN single point, 2 runs (76 atoms): 18 s (18 k-points) and 37 s (60 k-points) on 16 vCPUs (Intel Xeon).", "r²SCAN single point with band energies, 2 runs (76 atoms, 18 k-points): 31 s (bands at 20 k-points) and 50 s (bands at 54 k-points) on 16 vCPUs (Intel Xeon).", "r²SCAN+SOC single point with band energies (76 atoms, 18 k-points, with a search for the band edges over many further k-points): 4.2 min on 16 vCPUs (Intel Xeon).", "Together these used 1.7 vCPU-hours."]}}